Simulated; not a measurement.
{"formula": "BaCaAuSb", "space_group": "F-43m", "property": "infrared spectrum", "method": {"name": "r²SCAN+rVV10, from the harmonic vibrations at Γ and the Born charges, with the response to a field in r²SCAN", "program": "dft", "known_error": "In our tests of r²SCAN on 200 measured infrared and Raman lines of 41 crystals, half of the frequencies were within 1.6% and nine in ten within 7%, soft ones worst, but no intensity was compared with a measurement."}, "notes": ["By symmetry, the optical modes are 3T2, seen in both Raman and infrared spectra.", "Only a few kinds of bond are examined in naming a mode's motion, so it may also stretch others.", "The lines are at their harmonic, transverse frequencies. Stability away from Γ wasn't calculated. Intensities are areas, averaged over directions and for a mole of the formula as it's written. A relative one has the largest as 100. Only the main shares of the kinetic energy are given.", "The values leave out spin–orbit coupling.", "The remaining notes are on the crystal's structure and ground state.", "Without spin–orbit coupling, a narrow gap in r²SCAN+rVV10 of a compound of Sb, Te, Hg or Tl can be too wide as well as too narrow."], "structure": {"cell": {"a": 7.86}, "sites": [["Ba", "4a", 0, 0, 0], ["Ca", "4b", 0.5, 0.5, 0.5], ["Au", "4c", 0.25, 0.25, 0.25], ["Sb", "4d", 0.75, 0.75, 0.75]], "relaxed_in": "r²SCAN+rVV10", "starting_structure": "a calculated one from the Alexandria database"}, "values": {"infrared_active_lines": 3, "strongest_line_cm-1": 116, "its_intensity_km_per_mol": 874, "total_intensity_km_per_mol": 1305, "highest_polar_longitudinal_frequency_cm-1": 157, "lines": [{"frequency_cm-1": 46, "symmetry": "T2", "relative_intensity": 2, "raman_active": true, "kinetic_energy": "Au 60%, Sb 18%"}, {"frequency_cm-1": 116, "symmetry": "T2", "relative_intensity": 100, "raman_active": true, "kinetic_energy": "Sb 55%, Ba 43%", "motion": "stretches Ba–Sb"}, {"frequency_cm-1": 132, "symmetry": "T2", "relative_intensity": 47, "raman_active": true, "kinetic_energy": "Ca 82%, Ba 15%", "motion": "stretches Ca–Sb"}]}, "ground_state": {"method": "r²SCAN+rVV10", "program": "dft", "energy_above_hull_meV_per_atom": 87, "magnetic_order": "none"}, "notes_on_the_results": {"notes": ["The Born charges, as means over directions and each element's atoms, are 2.83 for Ba, 2.83 for Ca, −0.95 for Au and −4.72 for Sb. A flat surface's strongest phonon polariton, at which the permittivity is −1, lies at 155 cm⁻¹, and most of its motion is that of lines of higher frequency than the one at 116 cm⁻¹."]}, "run_times": {"this_property": ["r²SCAN+rVV10 finite-difference Γ-point phonons with their ground state (4 atoms, 6×6×6 k-mesh): 47 s on 4 vCPUs (Intel Xeon).", "r²SCAN DFPT permittivity and Born charges with their ground state (4 atoms, 6×6×6 k-mesh, 14×14×14 k-mesh for the density and further k-points of its own for the field's response): 4.2 min on 4 vCPUs (Intel Xeon).", "Together these used 20 vCPU-minutes."]}}